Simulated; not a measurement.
{"formula": "As2Te3", "space_group": "R-3m", "property": "phonon-limited carrier mobility", "of": {"carriers": "electrons"}, "method": {"name": "An attempt at the iterated Boltzmann equation with all phonons and electron–phonon matrix elements in PBEsol at the structure given, dipoles and quadrupoles included, on bands that our own script fitted to HSE06's, with spin–orbit coupling in the bands but not in the permittivities", "program": "ABINIT 10.8.3, and our DFT code for HSE06's bands", "known_error": "In our tests it found imaginary phonons in several crystals that exist at 300 K, among them halides of silver and thallium, and cubic perovskites."}, "notes": ["The phonon that bends the layers is hard to interpolate, and our own script may have corrected it, which moved that phonon by 15 to 27% in two tests.", "The remaining notes are on the crystal's structure and ground state.", "A real form can lie above another if it is made at high pressure or temperature. DFT can also misrank two forms, as r²SCAN puts rutile above anatase, and hcp Co above bcc.", "The ground state's two gaps alone don't show whether spin–orbit coupling has inverted the bands."], "caution": "Some of these results are doubtful; see the notes after them.", "values": {"drift_mobility_300K_cm2_per_V_s": null}, "structure": {"cell": {"a": 4.048, "c": 29.963}, "sites": [["As", "6c", 0, 0, 0.3949], ["Te", "3a", 0, 0, 0], ["Te", "6c", 0, 0, 0.2188]], "relaxed_in": "r²SCAN+rVV10", "starting_structure": "a calculated one from the Materials Project"}, "ground_state": {"method": "r²SCAN+rVV10", "program": "our DFT code", "energy_above_hull_meV_per_atom": 17, "magnetic_order": "none"}, "notes_on_the_results": {"notes": ["No value is given, since with spin–orbit coupling, PBEsol leaves only 0.12 eV between the valence and conduction states at the band edge, and may even have them in the wrong order, and since the crystal's softest phonons come out imaginary or near zero between the wavevectors that were calculated, either because it is very soft or unstable, or because there are too few of those. PBEsol, which didn't relax this structure and has no long-range dispersion forces, may also be at fault for those phonons. The valleys that are named are PBEsol's, so their places and number may be wrong, above all if it inverts the bands.", "The run's numbers follow all the same, and may be far off. Its mobility at 300 K came out at 4,400 cm²/(V s) as a mean over directions, with 2,800 in the basal plane and 7,500 along c. The imaginary phonons, which reach about 1.6i meV, are left out of the scattering. Real phonons near zero energy scatter too strongly, since nothing here stiffens them as the atoms' own motion would at 300 K.", "Of the electrons, 36% lie in one valley at Γ and 64% in six valleys near k = (0, 0.1, 1.14) in the cell's reciprocal vectors (6 meV further from the gap). HSE06 can misplace one valley against another by 0.1 eV, which could change the mobility severalfold. The valleys' places and number are PBEsol's.", "Averaged over the electrons at 300 K, their conductivity mass is 0.15 mₑ as a mean over directions and their density-of-states mass, for all the valleys together, 0.39 mₑ. The mobility and that conductivity mass imply that they lose their momentum every 370 fs.", "With PBEsol's gap widened by 0.30 eV, and without spin–orbit coupling, the electronic permittivity is 55.1 and the static one 278.7 as a mean over directions. The difference between their inverses, 0.015, and the polar phonons' energy set how strongly those of long wavelength scatter. The highest phonon has 25 meV. At shorter wavelengths the scattering keeps more of PBEsol's own screening.", "With a third as many wavevectors for the carriers, the mobility is 665% higher, so the value isn't converged.", "The remaining notes are on the crystal's structure and ground state.", "The crystal lies 17 meV per atom above another structure of this formula, a measured one (COD 9017478) in space group C2/m, whose strongest bonds, judged by their lengths, form chains.", "In r²SCAN+rVV10, a gap as narrow as this crystal's is often half the real one, or less."]}, "run_times": {"this_property": ["ABINIT, PBEsol search for band valleys with its ground state (5 atoms, bands with spin–orbit coupling): 19 min on 32 vCPUs (Intel Xeon).", "ABINIT, PBEsol DFPT electron–phonon coupling with its ground state and iterative Boltzmann mobilities, completed despite a soft phonon (5 atoms, 4×4×4 q-mesh, k-meshes up to 50×50×50 near the band edge, bands with spin–orbit coupling): 3.9 h on 60 vCPUs (Intel Xeon)."]}}